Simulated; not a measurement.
{"formula": "SrMoO3", "space_group": "C2/m", "property": "relaxed structure and formation energy", "method": {"name": "r²SCAN+U (U = 2.7 eV on Mo)", "program": "our DFT code", "known_error": "On oxides and halides with a U in our tests, it missed measured formation enthalpies by 0.03 eV per atom and volumes by 1% on average. Its competing phases and elements may have used any of our builds. Put on one zero, their energies agreed within 0.13 meV per atom in nine of ten, but about one magnetic run in fifty ended in another state."}, "notes": ["The hull is built from a list of measured and predicted phases of these elements, in the same method. Most of those were relaxed by a learned potential and then loosely by DFT, which in a few left the potential's cell as it was.", "The energies of the metals with a U, and of O₂, F₂ and Cl₂, each have a shift that is fitted to measured formation enthalpies.", "A label such as O1 counts that element's sites, in the structure's order.", "The formation energy is relative to fcc Sr (ferromagnetic in r²SCAN, unlike the real metal; the moments lower that metal by about 8 meV per Sr atom), Mo's fitted energy and O₂'s fitted energy.", "In r²SCAN+U, our DFT code puts Mo₂O₃, of which our lists have no measured sample, 0.2 eV per Mo below a mixture of Mo and MoO₂, with the metal at its fitted energy. VASP, whose U acts on other orbitals, puts it 0.1 eV above. So the energy of a reaction in which trivalent Mo changes its valence is unsure by a few tenths of an eV per Mo, which can bear on the energy above the hull. The U also works against Mo–Mo bonds, and removes the pairs of MoO₂'s measured structure.", "Its gap is called direct or indirect in the zone of the magnetic cell, which is twice as large as the crystal's primitive cell and folds its bands.", "The gap in r²SCAN+U may be too narrow, but a U on Mo or W can also open a gap in a crystal that is really a metal.", "r²SCAN+U can choose the wrong magnetic order, or give one to a crystal that really has none.", "With a U, an order of the d orbitals can distort a crystal far more than it really does."], "caution": "Some of these results are doubtful; see the notes after them.", "values": {"formation_energy_eV_per_atom": -2.628, "energy_above_hull_meV_per_atom": 9, "band_gap_eV": 0.83, "gap_is_direct": false, "least_direct_gap_eV": 0.89, "density_g_per_cm3": 5.99, "volume_Å3_per_atom": 12.83, "magnetic_order": "antiferromagnetic", "kind_of_order_is_decided_in_this_method": true, "net_moment_μB_per_formula_unit": 0.0, "dimensions_of_bonding": 3, "is_polar": false, "nearest_neighbours_Å": {"Mo–O": 1.98, "Sr–O": 2.52}, "neighbours": {"Sr": "11 O at 2.52 to 3.04 Å [1 more O at 3.15 Å]", "Mo": "6 O (2 at 1.98, 2 at 2.04 and 2 at 2.05 Å) [MoO₆ octahedron]", "O1": "2 Mo at 1.98 Å (167° apart) and 4 Sr (2 at 2.70 and 2 at 3.02 Å)", "O2": "2 Mo at 2.04 Å (164° apart) and 4 Sr (2 at 2.62 and 2 at 3.04 Å)", "O3": "2 Mo at 2.05 Å (162° apart) and 3 Sr (1 at 2.52, 1 at 2.80 and 1 at 2.84 Å)"}, "shortest_distances_of_other_pairs_Å": {"Sr–Mo": 3.45, "Sr–Sr": 3.93, "Mo–Mo": 3.94}, "lowest_mixture_of_other_formulas": [{"formula": "Sr4Mo3O10", "space_group": "Pbca", "share_of_atoms": 0.756, "formation_energy_eV_per_atom": -2.695, "structure_is_by_analogy": true}, {"formula": "SrMoO4", "space_group": "I4_1/a", "share_of_atoms": 0.133, "formation_energy_eV_per_atom": -2.678, "structure_is_from": "the Materials Project"}, {"formula": "Mo2O3", "space_group": "R-3c", "share_of_atoms": 0.111, "formation_energy_eV_per_atom": -1.926, "structure_is_by_analogy": true}], "energy_above_that_mixture_meV_per_atom": -21}, "measured": ["Measurements find no magnetic order (for the crystal whose published structure has space group Imma; quoted by Bakradze and Kuzmin, Materials, 2022).", "The measured Sommerfeld coefficient is about 7.9 mJ/K² per mole of formula units, from the heat capacity, on single crystals, for the crystal whose published structure has space group Imma (quoted by Cappelli et al., arXiv:2203.05820, 2022).", "Measured on SrMoO3 (cubic perovskite, Pm-3m): density 6.127 g/cm³ (theoretical density).", "Measured on SrMoO3 (perovskite, Pm-3m): density 6.12 g/cm³ (from unit-cell volume).", "Measured on SrMoO3 (Pm-3m): formation enthalpy -1280 kJ/mol, or -2.653 eV/atom.", "Measured on SrMoO3 (Pm-3m): formation enthalpy -306 kcal/mol (298 K)."], "structure": {"cell": {"a": 7.874, "b": 8.086, "c": 5.596, "beta": 133.94}, "sites": [["Sr", "4i", 0.2489, 0, 0.4986], ["Mo", "4e", 0.25, 0.25, 0], ["O", "4g", 0, 0.2223, 0], ["O", "4h", 0, 0.2142, 0.5], ["O", "4i", 0.3062, 0, 0.0582]], "relaxed_in": "r²SCAN+U (U = 2.7 eV on Mo)", "before_relaxation": {"source": "a calculated one from the Materials Project", "space_group": "Imma", "cell": {"a": 5.629, "b": 7.949, "c": 5.646}, "sites": [["Sr", "4e", 0, 0.25, 0.4998], ["Mo", "4a", 0, 0, 0], ["O", "4e", 0, 0.25, 0.0242], ["O", "8g", 0.25, 0.5122, 0.25]]}}, "notes_on_the_results": {"notes": ["DFT reaches this structure both by itself and after a learned potential has taken the relaxation's first steps. Its relaxation looked for no distortion of lower symmetry, except any that an order of spins or orbitals brings. A separate calculation of its harmonic phonons, in the same method, gave an imaginary mode. That may mean that the crystal would distort at 0 K, but in a metal or a magnet it can also be only an error of that calculation. These values are for the structure as given.", "The crystal's relaxation began in space group Imma with 10 atoms in the primitive cell, and didn't keep that symmetry.", "Through its 11 O, Sr shares faces with 4 Sr and 6 Mo, edges with 2 Sr and 2 Mo, and corners with 10 Sr. Through its 6 O, Mo shares faces with 6 Sr, edges with 2 Sr, and corners with 6 Mo (Mo–O–Mo 162 to 167°).", "The crystal lies 9 meV per atom above another structure of this formula, one from the Materials Project in space group P-1. That structure has a formation energy of −2.637 eV per atom and 12.8 Å³ per atom, and is listed with 10 atoms in its primitive cell. On its own mesh of k-points, that structure's gap is 1.1 eV in r²SCAN+U (a full calculation may find another magnetic order, and a gap that differs by about 1 eV).", "Against the structure on which the magnetic orders were first compared, the lowest one's relaxation strains the crystal by up to 1.3% and shifts atoms by up to 0.09 Å.", "Occupations of the d shells' natural orbitals, out of 1 for each spin, with U = 2.7 eV on Mo: Mo, majority 0.97, 0.91, 0.40, 0.34, 0.33 and minority 0.32 × 2, 0.24, 0.21, 0.20.", "The electrons with a U may settle in several states, and this is the lowest that a search found in this cell. The orbitals with a U have less symmetry than the starting structure, and the atoms were free to follow."]}, "run_times": {"relaxation_and_ground_state": ["Our DFT code, r²SCAN+U single point, 19 runs: from 5 s (10 atoms, 4×4×4 k-mesh, spin-polarised) to 29 s (10 atoms, 9×9×9 k-mesh, spin-polarised) on 4 vCPUs, summing to 4.3 min.", "Our DFT code, r²SCAN+U single point, 5 runs (20 atoms, spin-polarised): from 5 s (100 k-points, light settings) to 13 s (108 k-points, light settings) on 16 vCPUs (AMD EPYC), summing to 56 s.", "Our DFT code, r²SCAN+U search for the lowest filling of the orbitals, 4 runs (spin-polarised, light settings): from 7 s (20 atoms, 16 k-points) to 5.3 min (10 atoms, 3×3×3 k-mesh) on 4 vCPUs (AMD EPYC), summing to 13 min.", "Our DFT code, r²SCAN+U relaxation (10 atoms, 300 k-points, spin-polarised, 10 steps): 55 s on 4 vCPUs (AMD EPYC 9R45).", "Our DFT code, r²SCAN+U relaxation, 4 runs (spin-polarised): from 12 s (20 atoms, 72 k-points, 6 steps) to 21 s (10 atoms, 300 k-points, 9 steps) on 16 vCPUs (AMD EPYC), summing to 72 s.", "Our DFT code, r²SCAN+U relaxation (10 atoms, 5×5×5 k-mesh, spin-polarised, 13 steps): 9.0 min on 4 vCPUs (Intel Xeon Platinum 8488C).", "Our DFT code, r²SCAN+U relaxation (20 atoms, 150 k-points, spin-polarised, 9 steps): 2.6 min on 16 vCPUs (AMD EPYC).", "Our DFT code, r²SCAN+U single point (10 atoms, 200 k-points, spin-polarised, light settings): 21 s on 4 vCPUs (AMD EPYC).", "Our DFT code, r²SCAN+U single point, 2 runs (20 atoms, spin-polarised, light settings): 8 s (100 k-points) and 10 s (108 k-points) on 16 vCPUs (AMD EPYC).", "Our DFT code, r²SCAN+U single point with band energies, 3 runs (20 atoms, 150 k-points, spin-polarised): from 11 s (bands at 46 k-points) to 23 s (bands at 162 k-points) on 16 vCPUs (AMD EPYC), summing to 45 s.", "Together these used 3.4 vCPU-hours."]}}